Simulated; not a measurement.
{"formula": "Ba6Co7F26", "space_group": "Cm", "property": "refractive index and optical absorption", "method": {"name": "r²SCAN+U by independent particles, moved to HSE06's gap, without excitons, local fields, phonons or spin–orbit coupling", "program": "dft", "known_error": "We have no test on magnets, and in our tests on 54 other crystals with direct gaps over 1.2 eV, it missed the refractive index measured below the gap by 3% on average."}, "notes": ["In a magnet one shift for all transitions is crude, and those within an ion's own shell, which colour many such crystals, are missing.", "The onsets share the error of HSE06's gap. In our tests on 44 magnetic insulators of 3d metals, HSE06 missed the measured gap, mostly an edge of absorption, by 0.7 eV on average, and was usually too wide.", "Coordinates of k are in the reciprocal axes of the conventional cell.", "The remaining notes are on the crystal's structure and ground state.", "The crystal's structure is within 0.1 Å of space group C2/m.", "In our tests on five chlorides and bromides, the gap in r²SCAN with a U was up to 1.5 eV too narrow. We have tested no fluoride, whose gap may be several eV too narrow.", "r²SCAN+U can choose the wrong magnetic order, or give one to a crystal that really has none.", "With a U, an order of the d orbitals can distort a crystal far more than it really does."], "caution": "Some of these results are doubtful; see the notes after them.", "values": {"refractive_index_at_long_wavelengths": 1.56, "electronic_permittivity": 2.44, "refractive_index_at_589_nm": 1.57, "birefringence_at_long_wavelengths": 0.005, "birefringence_at_589_nm": 0.005, "abbe_number": 77, "onset_of_direct_absorption_at_1_per_μm_eV": 6.22, "onset_above_band_gap_eV": 1.46, "onset_of_direct_absorption_at_10_per_μm_eV": 7.43, "direct_absorption_at_589_nm_per_μm": 0, "efficiency_of_an_ideal_solar_cell_0.5_μm_thick_by_direct_absorption_percent": 0.0}, "structure": {"cell": {"a": 19.287, "b": 5.968, "c": 12.313, "beta": 128.69}, "sites": [["Ba", "2a", 0, 0, 0], ["Ba", "2a", 0.0155, 0, 0.4922], ["Ba", "2a", 0.2111, 0, 0.4419], ["Ba", "2a", 0.5048, 0, 0.7488], ["Ba", "2a", 0.7006, 0, 0.7001], ["Ba", "2a", 0.716, 0, 0.1923], ["Co", "2a", 0.1319, 0, 0.8824], ["Co", "2a", 0.3428, 0, 0.8146], ["Co", "2a", 0.3732, 0, 0.3763], ["Co", "2a", 0.5837, 0, 0.3126], ["Co", "2a", 0.8581, 0, 0.596], ["Co", "4b", 0.3579, 0.255, 0.095], ["F", "2a", 0.2128, 0, 0.6733], ["F", "2a", 0.2436, 0, 0.2645], ["F", "2a", 0.2674, 0, 0.0103], ["F", "2a", 0.4483, 0, 0.1772], ["F", "2a", 0.4722, 0, 0.9257], ["F", "2a", 0.5033, 0, 0.5173], ["F", "2a", 0.7279, 0, 0.4372], ["F", "2a", 0.7652, 0, 0.0143], ["F", "2a", 0.9506, 0, 0.1766], ["F", "2a", 0.988, 0, 0.7573], ["F", "4b", 0.1003, 0.2617, 0.2132], ["F", "4b", 0.1038, 0.2665, 0.4471], ["F", "4b", 0.1122, 0.2306, 0.7441], ["F", "4b", 0.1155, 0.2414, 0.9776], ["F", "4b", 0.3395, 0.251, 0.6887], ["F", "4b", 0.3466, 0.2675, 0.9193], ["F", "4b", 0.3693, 0.2664, 0.271], ["F", "4b", 0.3766, 0.2523, 0.502]], "relaxed_in": "r²SCAN+U (U = 2.3 eV on Co)", "starting_structure": "a guess, made by putting other elements into another crystal's structure, and relaxing or resizing it with learned potentials"}, "ground_state": {"method": "r²SCAN+U", "program": "dft", "energy_above_hull_meV_per_atom": 2, "magnetic_order": "ferrimagnetic"}, "notes_on_the_results": {"notes": ["Every transition is moved up by 1.15 eV, which makes the least direct gap 4.78 eV, as in HSE06. That is also its band gap, to within 0.02 eV.", "The transition across r²SCAN+U's least direct gap, at the zone-boundary point k = (1, 0, −0.5), is forbidden or nearly so: its Kane energy 2|p|²/m is under 0.01 eV. No transition at that point up to 3.0 eV higher has a mean Kane energy of 1 eV.", "Direct absorption that is under 1 per μm, but can still matter in a thick piece, begins at the least direct gap of 4.78 eV.", "Some polarisation reaches 1 per μm at 5.01 eV, but from 5.33 to 6.04 eV none does, and only at 6.26 eV do they all. The first polarisation lies along b and the last at 26° from c, 90° apart. In between, the strongest absorption falls back to 0.04 per μm, at 5.66 eV.", "Up to 12 eV, the mean ε₂, smoothed by 0.1 eV, has a peak of 0.65 at 7.7 eV.", "A weaker band lies below the main absorption, and the onset at 1 per μm may be either's.", "The remaining notes are on the crystal's structure and ground state.", "The crystal's relaxation began in space group Immm with 39 atoms in the primitive cell, and didn't keep that symmetry."]}, "run_times": {"this_property": ["HSE06 single point with band energies (39 atoms, 16 k-points, bands at 3 k-points, spin-polarised): 2.3 min on 32 vCPUs (AMD EPYC).", "r²SCAN+U single point with independent-particle optics (39 atoms, 80 k-points, 20-point k-mesh for the optics, 365 bands, k·p interpolation between the k-points, spin-polarised): 4.7 min on 16 vCPUs (AMD EPYC).", "r²SCAN+U single point with independent-particle optics (39 atoms, 80 k-points, 1 k-point for the optics, 133 empty bands, spin-polarised): 12 min on 16 vCPUs (AMD EPYC).", "Together these used 5.7 vCPU-hours."]}}